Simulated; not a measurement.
{"formula": "TcI3Cl", "space_group": "C2/m", "property": "electric field gradients and quadrupole couplings", "method": {"name": "r²SCAN+rVV10", "program": "dft", "known_error": "In our tests on 74 crystals, none a known magnet or with a U, 83 quadrupole couplings lay typically 10% from the measured ones, but small ones can be far off, and in four salts with nearly degenerate d orbitals Fe's Mössbauer splittings were mostly 1.6 to 3 times too large."}, "notes": ["The gradients are for atoms at rest. Vzz is the tensor's principal value of largest size. A coupling is the size of eQVzz/h, for the isotope's tabulated quadrupole moment Q (Stone, IAEA, INDC(NDS)-0833, 2021). A site's number counts its element's sites in the structure's order.", "Spin–orbit coupling is left out, which can move the gradients at and beside I. In our tests it moved some heavy elements' by next to nothing, and Bi's in Bi₂Se₃ by over half.", "The gradients are those of the magnetic state, whose order, uneven filling of the orbitals or slight distortion can give a site a gradient or an asymmetry that the structure's symmetry forbids. Where it makes a site's atoms differ, the largest is given. An NQR line leaves out the hyperfine field of that order, which would split it.", "The remaining notes are on the crystal's structure and ground state.", "Without a U, the gap in r²SCAN+rVV10 of a compound with moments on an open d shell can be several times too narrow.", "With spin–orbit coupling a gap in r²SCAN+rVV10 is usually too narrow, so it needn't be nearer the real one than the gap without.", "r²SCAN+rVV10 can choose the wrong magnetic order, or give one to a crystal that really has none."], "caution": "The crystal's structure or ground state is in some doubt; see the notes after the results.", "structure": {"cell": {"a": 8.5, "b": 9.928, "c": 7.684, "beta": 91.99}, "sites": [["Tc", "4i", 0.0028, 0, 0.2394], ["I", "4g", 0, 0.2054, 0], ["I", "4h", 0, 0.1915, 0.5], ["I", "4i", 0.3171, 0, 0.2568], ["Cl", "4i", 0.2713, 0, 0.7679]], "relaxed_in": "r²SCAN+rVV10", "starting_structure": "a calculated one from the Alexandria database"}, "values": {"sites": {"Tc": {"Vzz_1e21_V_per_m2": -12.7, "asymmetry": 0.17, "isotope": "99Tc", "quadrupole_coupling_size_MHz": 39.5, "highest_NQR_line_MHz": 6.56}, "I1": {"Vzz_1e21_V_per_m2": -62.4, "asymmetry": 0.08, "isotope": "127I", "quadrupole_coupling_size_MHz": 1037, "highest_NQR_line_MHz": 311}, "I2": {"Vzz_1e21_V_per_m2": -63.4, "asymmetry": 0.1, "isotope": "127I", "quadrupole_coupling_size_MHz": 1054, "highest_NQR_line_MHz": 316}, "I3": {"Vzz_1e21_V_per_m2": 41.4, "asymmetry": 0.18, "isotope": "127I", "quadrupole_coupling_size_MHz": 689, "highest_NQR_line_MHz": 205}, "Cl": {"Vzz_1e21_V_per_m2": 14.3, "asymmetry": 0.01, "Vzz_axis": "along a (towards a neighbouring Tc)", "isotope": "35Cl", "quadrupole_coupling_size_MHz": 28.2, "highest_NQR_line_MHz": 14.1}}}, "ground_state": {"method": "r²SCAN+rVV10", "program": "dft", "energy_above_hull_meV_per_atom": 37, "magnetic_order": "antiferromagnetic"}, "notes_on_the_results": {"notes": ["By Löwdin's projections, Cl's p orbital along the axis of Vzz holds 1.65 electrons, and the two across it 1.90 each on average. These counts move charge from anions to cations, so they compare only between sites with like neighbours, and to about 0.03 electron. In our tests such counts followed large changes of a gradient, but not always those of about 10%.", "The remaining notes are on the crystal's structure and ground state.", "The crystal's relaxation began in space group Cmcm with 10 atoms in the primitive cell, and didn't keep that symmetry.", "The ground state's band edges weren't searched for again with spin–orbit coupling, so its gap with that may be too wide."]}, "run_times": {"this_property": ["r²SCAN+rVV10 single point with electric field gradients (20 atoms, 144 k-points, spin-polarised): 4.8 min on 16 vCPUs (Intel Xeon).", "r²SCAN+rVV10 single point (20 atoms, 144 k-points, spin-polarised): 6.6 min on 16 vCPUs (Intel Xeon).", "Together these used 3.0 vCPU-hours."]}}